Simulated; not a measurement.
{"formula": "ZrFeNiSi2", "space_group": "I-4m2", "property": "magnetic ordering temperature, exchange couplings and magnons", "method": {"name": "r²SCAN linear response, with a classical Monte Carlo", "program": "The DFT code and UppASD 6.0.2"}, "notes": ["The spins are turned slightly, with all the electrons free to relax, and the energy is mapped on E = −Σ J e·e over pairs of unit vectors, so a positive J favours parallel spins.", "The Curie–Weiss temperature is much rougher than an ordering temperature, and can have the wrong sign where couplings compete.", "A coupling's neighbours are the number of such pairs that an atom of its first site has, on average.", "The remaining notes are on the crystal's structure and ground state.", "r²SCAN puts the magnetic metals Cr, Fe and Co too low in energy beside many of their compounds, so one that has been made can seem unstable, most of all where that element is among its competing phases.", "A non-collinear magnetic order, of which none was calculated, may be lower.", "r²SCAN can give a metal moments that are too large, or that the real one lacks, and can choose the wrong order."], "caution": "Some of these results are doubtful; see the notes after them.", "structure": {"cell": {"a": 3.766, "c": 9.651}, "sites": [["Zr", "2a", 0, 0, 0], ["Fe", "2c", 0, 0.5, 0.25], ["Ni", "2d", 0, 0.5, 0.75], ["Si", "4e", 0, 0, 0.3786]], "relaxed_in": "r²SCAN", "starting_structure": "a calculated one from the Alexandria database"}, "values": {"neel_temperature_K": 116, "mean_field_temperature_K": 194, "curie_weiss_temperature_K": -284, "model_keeps_the_order": true, "magnon_bandwidth_meV": 122, "fastest_magnon_speed_km_per_s": 58, "mean_spins_with_what_they_induce_μB": {"Fe": 1.23}, "chief_couplings": [{"pair": "Fe–Fe", "distance_Å": 3.77, "neighbours": 4, "spins": "half opposed", "J_meV": -9.1}, {"pair": "Fe–Fe", "distance_Å": 5.33, "neighbours": 4, "spins": "opposed", "J_meV": -12.1}, {"pair": "Fe–Fe", "distance_Å": 5.51, "neighbours": 4, "spins": "parallel", "J_meV": 0.6}, {"pair": "Fe–Fe", "distance_Å": 5.51, "neighbours": 4, "spins": "opposed", "J_meV": -0.2}, {"pair": "Fe–Fe", "distance_Å": 7.53, "neighbours": 4, "spins": "parallel", "J_meV": -0.6}, {"pair": "Fe–Fe", "distance_Å": 7.66, "neighbours": 4, "spins": "parallel", "J_meV": 0.9}, {"pair": "Fe–Fe", "distance_Å": 7.66, "neighbours": 8, "spins": "half opposed", "J_meV": 0.5}, {"pair": "Fe–Fe", "distance_Å": 7.66, "neighbours": 4, "spins": "opposed", "J_meV": 0.1}, {"pair": "Fe–Fe", "distance_Å": 8.42, "neighbours": 8, "spins": "half opposed", "J_meV": -0.8}, {"pair": "Fe–Fe", "distance_Å": 10.36, "neighbours": 2, "spins": "parallel", "J_meV": 1.2}, {"pair": "Fe–Fe", "distance_Å": 10.36, "neighbours": 4, "spins": "opposed", "J_meV": 0.7}, {"pair": "Fe–Fe", "distance_Å": 10.36, "neighbours": 2, "spins": "parallel", "J_meV": 0.4}]}, "ground_state": {"method": "r²SCAN", "program": "dft", "energy_above_hull_meV_per_atom": 25, "magnetic_order": "antiferromagnetic"}, "notes_on_the_results": {"notes": ["In this calculation it is a metal.", "All of one atom's couplings add up to: Fe +52.5 meV. In such a sum each counts as positive where it favours this order. The model fades them out between 12 and 24 Å, and each sum is of the faded ones, though the chief couplings are given whole. Pairs that the crystal's symmetry relates have different couplings in this order, which no Heisenberg model on a rigid lattice would give. The couplings are therefore averaged for all but the magnons, and then add up to: Fe +50.1 meV. In the model, parallel spins lie 62 meV per spin above this order, with the structure held.", "In the model this order is stable against every small turn, so no spiral, canting or other order lies lower. But the DFT code, with all the couplings that its k-mesh gives and none faded out, warned that the order is unstable. So it is doubtful that the order holds, though the model keeps it.", "Couplings that oppose this order cancel 44% of those that favour it. The Monte Carlo's figure is sensitive to errors in that share.", "The magnons are from linear spin-wave theory without anisotropy. The long waves' speed in the slowest direction couldn't be settled. The higher magnons would be broadened by the electrons' spin flips.", "The response is on a k-mesh of 810 points, with a smearing of 0.1 eV.", "A metal's distant couplings converge slowly. In our test on 142 metals of up to 16 atoms, by the force theorem, a k-mesh 1.5 times as fine, with the couplings faded out by 36 Å, changed the mean-field temperature by a median 1%. It changed those stiffnesses and magnon speeds that we would give as values by a median 3%, and one in ten by over 14%, and it reversed the order's stability against small turns in 9 of the metals.", "The remaining notes are on the crystal's structure and ground state.", "In its magnetic order, a distortion strains the crystal by up to 0.2%, which is averaged out in the structure that is given."]}, "run_times": {"this_property": ["r²SCAN single point (10 atoms, 120 k-points, spin-polarised, light settings): 14 s on 4 vCPUs (AMD EPYC).", "r²SCAN single point with exchange couplings (10 atoms, 810 k-points, spin-polarised): 12 min on 16 vCPUs (Intel Xeon).", "UppASD, classical Heisenberg Monte Carlo temperature scan with the model's ground state and spin waves (2 spins and 832 couplings per cell, supercells of some thousands of spins): 6.2 min on 2 vCPUs (AMD EPYC).", "Together these used 3.4 vCPU-hours."]}}